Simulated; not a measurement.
{"reaction": "[Ti(OH)₄(H₂O)₂] + Br⁻ + H⁺ ⇌ [TiBr(OH)₃(H₂O)₂] + H₂O", "what": "Exchange of hydroxide, oxide or water for Br⁻, and a proton, to give Ti(IV) with 1 × bromide, at a net charge of 0", "ligand": {"name": "bromide", "as_a_neutral_molecule": "HBr", "SMILES_without_its_movable_protons,_and_with_its_donors_numbered": "[Br-:1]"}, "about": "An equilibrium in water at 25 °C and infinite dilution, of the sort that decides what wet etches, cleans and polishes dissolve and keep in solution. A complex here has one central atom, and is given in its lowest form found, with whatever number of bound waters that has. Ions and ligands are crossed to fill series, so many of these species would really precipitate, polymerise or react further, or form too slowly to be seen, and none of that is considered.", "series": ["Exchange of hydroxide, oxide or water for Br⁻, and a proton, to give M(IV) with 1 × bromide, at a net charge of 0", "Exchange of hydroxide, oxide or water for L, with a charge of −1, and a proton, to give Ti(IV) with 1 × L, at a net charge of 0", "Exchange of hydroxide, oxide or water for Br⁻, and a proton, to give Ti(IV) with n × bromide, at a net charge of 0", "Exchange of hydroxide, oxide or water for Br⁻, and a proton, to give Ti(IV) with 1 × bromide, at a net charge of q"], "method": {"solvent": "There are two models of the water, both inside a continuum. The fuller one gives each solute 12 explicit outer waters, beyond any that are bound to its centre. The other has no outer waters. The continuum has no hydrogen bonds, and hydrates small or highly charged ions too weakly, so without outer waters a reaction that neutralises charge is often too favourable by many powers of ten.", "structures": "The learned potential OrbMol-v2, with a cheap continuum and corrections from DFT, searched the number of bound waters, the donors, the protons' places, the shape and the conformation. The lowest forms were then relaxed in B3LYP-D4 by PySCF, in C-PCM water with SMD's radii, with def2-SVP on H to F, def2-TZVP on heavier atoms (less the main groups' f functions), and diffuse functions on N, chalcogens and halogens. They were ranked by their free energy in ωB97M-V, the main method, less 8 kJ/mol for each bound water, which is our estimate of its gain from outer waters. The lowest was given outer waters, as were any close second and any likely form with one or two more bound waters, which may last only among outer ones. The lowest of those was then taken, by that method and the potential's vibrations, or by DFT's own where those were in doubt. It's used in every method. The model with no outer waters uses the form from which that cluster was begun, which needn't be its own lowest. Except under its clusters, a species is described below as it is with no outer waters.", "outer_waters": "The learned potential searched about 250 arrangements of the outer waters on that form, and B3LYP-D4 relaxed the whole of the likeliest cluster in which the solute keeps its protons and ligands. Its vibrations are from one-sided differences of DFT's forces, less the potential's estimate of their anharmonic error. A solute X has the chemical potential of X(H₂O)₁₂, less that of (H₂O)₁₂ at a twelfth of the liquid's concentration. One minimum so stands for the liquid's many arrangements. Bound waters may come off as it relaxes, which leaves more than 12 outer ones, and those further ones are subtracted at water's own chemical potential. The solute's conformation isn't searched again among the waters, so it may keep an inner hydrogen bond that they would really open. A free ligand, or an ion with only water's ligands, usually has the mean of two or three independent searches. Any CCSD(T) value with outer waters is ωB97M-V's, plus what CCSD(T) changes in the reaction without them, in which each proton is for this counted as H₃O⁺ less H₂O. There is none if a species has another form among the waters.", "free_energies": "All methods share the terms for nuclear motion: a rigid rotor with B3LYP-D4's unscaled harmonic vibrations, from differences of its forces, with Grimme's free-rotor entropy for modes under about 100 cm⁻¹. Small imaginary wavenumbers, which waters' nearly free turns often give, count as real. The terms include the spin's multiplicity and the symmetry number, which for a complex and its clusters is that of its donors on the nearest ideal polyhedron, halved if it's chiral and its ligand isn't. A linear complex has the whole molecule's, if that is larger. Other forms, conformers and orbital degeneracy aren't counted. Solutes are at 1 mol/L, and water is the pure liquid.", "stand_ins": "So it searched again, with a closed-shell element standing in for the centre, for the outer waters of [Ti(OH)₄(H₂O)₂], and for the outer waters of [TiBr(OH)₃(H₂O)₂]. DFT relaxed both results with the real element, and the second was taken if it was clearly lower or a new form.", "energies": "Final energies are single points by PySCF, in the def2-TZVPD basis with density fitting, in SMD's continuum of water at 25 °C, with SMD18's radii for Br and I and at least 2 Å for each metal. Elements past Kr have def2's scalar-relativistic core potentials, and there is no other relativity, no spin–orbit coupling and no counterpoise correction. The second continuum is C-PCM, with 1.2 times the van der Waals radii (1.32 Å for H, and at least 2.4 Å for metals) and no surface tensions. The values in a vacuum are on the same structures. There most ions with two or more negative charges don't bind their last electrons, which only the basis holds in. CCSD(T) is a composite estimate of its basis limit in a vacuum, with ωB97M-V's solvation energy added: Hartree–Fock in quadruple zeta, MP2's correlation extrapolated from triple and quadruple zeta (both by PySCF), and Psi4's DLPNO-CCSD(T) less its local MP2 in triple zeta, with its normal cut-offs, but for a tight one on pairs and looser ones on triples. The bases are jun-cc-pV(n+d)Z for H, B to F and Al to Cl, cc-pwCVnZ for the d block, and aug-cc-pwCVnZ less its highest diffuse shell for the heavier p block, with core potentials from Cu on. The d block's outer cores and the heavier p block's d shells are correlated, and other cores are frozen. On 14 small reactions of ours, the local approximation was 0.014 eV (0.6% of their mean size) from canonical CCSD(T) on average, and at most 0.04 eV (3%), and bound every complex a little too weakly. The local approximation can err more for a metal's oxo ions than for other species. On seven such reactions it was within 0.04 eV of canonical CCSD(T) for four, and off by 1.0, 2.2 and 2.3 powers of ten for the rest, the last being for HMnO₄'s pKa with no outer waters, which it puts at −2.0 against the canonical −4.3 (about 50% off).", "water": "With outer waters, a water molecule's chemical potential is the step from (H₂O)₁₂ to (H₂O)₁₃, by the means of about 16 searches of each. Without them, it's that of one molecule in the continuum, at 55.34 mol/L.", "protons": "With outer waters, the proton's chemical potential is calculated, as the step from (H₂O)₁₂ to H⁺(H₂O)₁₂. Without them it isn't calculated: its hydration free energy is −1112.5 kJ/mol, which Tissandier and colleagues derived from measurements (as given by Kelly, Cramer and Truhlar, J. Phys. Chem. B 111, 408).", "properties": "Charges, spins and Wiberg's bond orders are of ωB97M-V's orbitals in SMD, in intrinsic atomic orbitals that are built on the free atoms' Hartree–Fock orbitals. The frontier levels are that calculation's too, where the lowest empty one is often a diffuse state, and the dipole is about the centre of mass.", "tests": "Of 464 species that were searched again with twice the starts, 13 came out over 14 kJ/mol lower with outer waters, which is 2.5 powers of ten in a constant, and 13 as much higher. The largest fall was 25 kJ/mol. Of 925 searches of outer waters on ions that had several, 1 ended over 25 kJ/mol above their middle one, or the lower of two. Such a stray is left out, but wouldn't be noticed in a complex with a ligand, which nearly always has only one. In 189 reactions with no outer waters, ωB97M-V/def2-QZVPPD was 2.9 kJ/mol from the main method on average (4.2% of their free energies' mean size). In 189 reactions with no outer waters, ωB97M-V by Psi4 was 0.9 kJ/mol from the main method on average (1.3% of their free energies' mean size).", "runs": "The runs below include those on rival forms, whose warnings needn't apply to the forms that are used."}, "results": [{"model": "with 12 outer waters", "equation": "[Ti(OH)₄(H₂O)₂] + Br⁻ + H⁺ ⇌ [TiBr(OH)₃(H₂O)₂] + H₂O", "known_error": "We found too few measured constants of this sort to check it. As a rough guide, this is the check of our binding constants. Against 553 binding constants that were measured, or follow from measured constants, ωB97M-V's values with 12 outer waters were 2.5 powers of ten off on average (50% of their mean size), with a mean error of +1.8.", "scatter": "Independent searches of one solute's outer waters scatter by about 6 kJ/mol, which here is a standard deviation of about 1.4 in the value.", "log₁₀ K of exchange": {"ωB97M-V": -1.6, "PBE0-D3(BJ)": -2.0, "r²SCAN-D4": -3.9, "CCSD(T)": 0.0}, "agreement": "The 4 methods agree in sign, and span 3.9, or 244% of ωB97M-V's value. They share the structures and the model of the water, whose errors aren't in that spread."}, {"model": "with no outer waters", "equation": "[Ti(OH)₄(H₂O)₂] + Br⁻ + H⁺ ⇌ [TiBr(OH)₃(H₂O)₂] + H₂O", "known_error": "We found too few measured constants of this sort to check it. As a rough guide, this is the check of our binding constants. Against 553 binding constants that were measured, or follow from measured constants, ωB97M-V's values with no outer waters were 9.3 powers of ten off on average (185% of their mean size), with a mean error of +9.3.", "log₁₀ K of exchange": {"ωB97M-V": 5.7, "PBE0-D3(BJ)": 9.1, "r²SCAN-D4": 7.4, "LC-ωPBE-D3(BJ)": 9.3, "CCSD(T)": 9.0}, "agreement": "The 5 methods agree in sign, and span 3.6, or 63% of ωB97M-V's value. They share the structures and the model of the water, whose errors aren't in that spread.", "in_another_continuum": {"ωB97M-V in C-PCM": 2.8}}], "free_energy's_parts_kJ_per_mol": {"ωB97M-V energy in a vacuum": -1418.2, "ωB97M-V SMD solvation": 232.5, "the protons' cited hydration": 1112.5, "B3LYP-D4 nuclear motion, with spin and symmetry": 40.8, "total with no outer waters": -32.3, "ωB97M-V change to the model with outer waters": 41.7, "total with 12 outer waters": 9.4}, "species": [{"species": "[Ti(OH)₄(H₂O)₂]", "spin": "singlet", "coordination_number": 6, "shape": "distorted octahedral", "opposite_each_other": ["H₂O and OH", "H₂O and OH", "OH and OH"], "bonds_to_the_centre": [{"donor": "OH", "B3LYP-D4_lengths_Å": [1.843, 1.851, 1.873, 1.9], "ωB97M-V_bond_orders": [0.96, 0.92, 0.86, 0.77]}, {"donor": "H₂O", "B3LYP-D4_lengths_Å": [2.32, 2.424], "ωB97M-V_bond_orders": [0.22, 0.17]}], "ωB97M-V_charges_e": {"Ti": 1.49, "OH, on average": -0.43, "H₂O, on average": 0.12}, "most_positive_proton": {"on": "O", "ωB97M-V_charge_e": 0.427, "B3LYP-D4_bond_length_Å": 0.97}, "ωB97M-V_levels_eV": {"highest filled": -10.737, "lowest empty": 0.595}, "ωB97M-V_dipole_D": 10.85, "ωB97M-V_SMD_solvation_energy_kJ_per_mol": -156.3, "CCSD_T1_diagnostic": 0.0224, "B3LYP-D4_zero_point_energy_kJ_per_mol": 260.5, "symmetry_number": 2, "searched": {"relaxations by the learned potential": 264, "constitutions ranked by DFT": 17, "forms that DFT began to relax": 7}, "other_forms": [{"form": "[Ti(OH)₄]", "spin": "singlet", "shape": "tetrahedral", "donors": {"OH": 4}, "free_energy_above_it_with_no_outer_waters_kJ_per_mol": {"ωB97M-V": -23.2, "PBE0-D3(BJ)": -31.7, "r²SCAN-D4": -17.3, "LC-ωPBE-D3(BJ)": -33.4}}, {"form": "[Ti(OH)₄(H₂O)]", "spin": "singlet", "shape": "trigonal bipyramidal", "donors": {"OH": 4, "H₂O": 1}, "free_energy_above_it_with_no_outer_waters_kJ_per_mol": {"ωB97M-V": -15.1, "PBE0-D3(BJ)": -18.9, "r²SCAN-D4": -11.7, "LC-ωPBE-D3(BJ)": -19.8}}], "forms_compared_with_outer_waters": {"about": "Each is from its own search, and as DFT left it. Their free energies are by ωB97M-V and the learned potential's vibrations, and are unsure by about 10 kJ/mol. ", "forms": [{"form": "[Ti(OH)₄(H₂O)₂]", "spin": "singlet", "shape": "octahedral", "donors": {"OH": 4, "H₂O": 2}, "free_energy_kJ_per_mol": 0}, {"form": "[Ti(OH)₄(H₂O)]", "spin": "singlet", "shape": "trigonal bipyramidal", "donors": {"OH": 4, "H₂O": 1}, "free_energy_kJ_per_mol": 0}, {"form": "[Ti(OH)₄]", "spin": "singlet", "shape": "tetrahedral", "donors": {"OH": 4}, "free_energy_kJ_per_mol": 4}]}, "its_clusters_with_outer_waters": [{"hydrogen_bonds_given_to_the_outer_waters": 8, "hydrogen_bonds_taken_from_them": 6, "ωB97M-V_charge_on_them_e": 0.03, "B3LYP-D4_bonds_to_the_centre_Å": {"OH": [1.845, 1.846, 1.859, 1.969], "H₂O": [2.232, 2.536]}, "ωB97M-V_chemical_potential_less_that_with_no_outer_waters_kJ_per_mol": 7.1}, {"hydrogen_bonds_given_to_the_outer_waters": 6, "hydrogen_bonds_taken_from_them": 6, "ωB97M-V_charge_on_them_e": 0.01, "B3LYP-D4_bonds_to_the_centre_Å": {"OH": [1.823, 1.834, 1.872, 1.958], "H₂O": [2.372, 2.415]}, "ωB97M-V_chemical_potential_less_that_with_no_outer_waters_kJ_per_mol": -1.8}]}, {"species": "Br⁻", "spin": "singlet", "ωB97M-V_most_negative_donor's_charge_e": -1.0, "ωB97M-V_levels_eV": {"highest filled": -8.432, "lowest empty": 1.622}, "ωB97M-V_dipole_D": 0.0, "ωB97M-V_SMD_solvation_energy_kJ_per_mol": -253.0, "CCSD_T1_diagnostic": 0.0053, "B3LYP-D4_zero_point_energy_kJ_per_mol": 0.0, "symmetry_number": 1, "its_clusters_with_outer_waters": [{"hydrogen_bonds_given_to_the_outer_waters": 0, "hydrogen_bonds_taken_from_them": 4, "ωB97M-V_charge_on_them_e": -0.25, "ωB97M-V_chemical_potential_less_that_with_no_outer_waters_kJ_per_mol": -22.8}, {"hydrogen_bonds_given_to_the_outer_waters": 0, "hydrogen_bonds_taken_from_them": 5, "ωB97M-V_charge_on_them_e": -0.27, "ωB97M-V_chemical_potential_less_that_with_no_outer_waters_kJ_per_mol": -19.4}, {"hydrogen_bonds_given_to_the_outer_waters": 0, "hydrogen_bonds_taken_from_them": 4, "ωB97M-V_charge_on_them_e": -0.24, "ωB97M-V_chemical_potential_less_that_with_no_outer_waters_kJ_per_mol": -23.0}]}, {"species": "[TiBr(OH)₃(H₂O)₂]", "spin": "singlet", "coordination_number": 6, "shape": "distorted octahedral", "opposite_each_other": ["Br and OH", "H₂O and OH", "H₂O and OH"], "bonds_to_the_centre": [{"donor": "Br", "B3LYP-D4_lengths_Å": [2.701], "ωB97M-V_bond_orders": [0.47]}, {"donor": "OH", "B3LYP-D4_lengths_Å": [1.812, 1.814, 1.848], "ωB97M-V_bond_orders": [1.06, 1.04, 0.91]}, {"donor": "H₂O", "B3LYP-D4_lengths_Å": [2.231, 2.24], "ωB97M-V_bond_orders": [0.26, 0.25]}], "ωB97M-V_charges_e": {"Ti": 1.41, "Br": -0.65, "OH, on average": -0.35, "H₂O, on average": 0.14}, "most_positive_proton": {"on": "O", "ωB97M-V_charge_e": 0.435, "B3LYP-D4_bond_length_Å": 0.972}, "ωB97M-V_levels_eV": {"highest filled": -9.522, "lowest empty": 0.365}, "ωB97M-V_dipole_D": 12.03, "ωB97M-V_SMD_solvation_energy_kJ_per_mol": -146.0, "CCSD_T1_diagnostic": 0.0212, "B3LYP-D4_zero_point_energy_kJ_per_mol": 228.1, "symmetry_number": 1, "searched": {"relaxations by the learned potential": 132, "constitutions ranked by DFT": 9, "forms that DFT began to relax": 6}, "other_forms": [{"form": "[TiBr(OH)₃(H₂O)]", "spin": "singlet", "shape": "trigonal bipyramidal", "donors": {"Br": 1, "OH": 3, "H₂O": 1}, "free_energy_above_it_with_no_outer_waters_kJ_per_mol": {"ωB97M-V": 10.7, "PBE0-D3(BJ)": 5.7, "r²SCAN-D4": 9.8, "LC-ωPBE-D3(BJ)": 7.3}}, {"form": "[TiBr(OH)₃]", "spin": "singlet", "shape": "tetrahedral", "donors": {"Br": 1, "OH": 3}, "free_energy_above_it_with_no_outer_waters_kJ_per_mol": {"ωB97M-V": 8.0, "PBE0-D3(BJ)": -1.5, "r²SCAN-D4": 8.7, "LC-ωPBE-D3(BJ)": 0.2}}], "B3LYP-D4_harmonic_wavenumbers_cm⁻¹": "39 83 102 109 121 133 156 164 174 187 203 220 234 248 267 290 299 402 413 453 503 558 569 589 666 692 709 1553 1567 3720 3732 3782 3791 3797 3803 3813", "B3LYP-D4_atoms_Å": "Ti 0.000 0.000 0.000; Br 0.111 -1.078 2.474; O -0.400 1.659 0.609; O 1.803 0.142 -0.140; O -2.138 -0.577 0.340; O -0.537 0.136 -1.763; O 0.183 -2.170 -0.482; H 2.399 -0.490 -0.572; H -0.173 -0.457 -2.440; H -1.261 1.973 0.928; H -2.571 -1.003 -0.418; H 0.195 -2.751 0.298; H -0.495 -2.533 -1.076; H -2.302 -1.152 1.106", "its_clusters_with_outer_waters": [{"hydrogen_bonds_given_to_the_outer_waters": 6, "hydrogen_bonds_taken_from_them": 5, "ωB97M-V_charge_on_them_e": 0.21, "B3LYP-D4_bonds_to_the_centre_Å": {"Br": [3.256], "OH": [1.795, 1.806, 1.816], "H₂O": [2.184, 2.214]}, "ωB97M-V_chemical_potential_less_that_with_no_outer_waters_kJ_per_mol": 20.6}], "the_first_cluster's_B3LYP-D4_atoms_Å": "Ti 0.000 0.000 0.000; Br 0.295 -0.089 3.241; O -0.509 1.717 0.119; O 1.798 0.173 0.037; O -2.047 -0.518 0.558; O -0.280 -0.553 -1.707; O 0.290 -2.079 0.704; H 2.366 -0.617 -0.136; H 0.483 -0.977 -2.196; H -1.406 2.121 0.261; H -2.245 -1.489 0.583; H 0.377 -2.016 1.677; H -0.506 -2.653 0.539; H -2.415 -0.105 1.383; O 2.906 -2.326 -0.389; H 3.597 -2.365 0.320; H 2.065 -2.568 0.045; O -2.114 -3.181 0.282; H -2.521 -3.845 0.857; H -2.459 -3.342 -0.642; O -2.840 0.856 2.741; H -3.515 0.517 3.349; H -1.982 0.742 3.201; O 1.877 -1.653 -2.886; H 2.378 -1.949 -2.094; H 1.687 -2.464 -3.383; O -2.630 -0.858 -3.089; H -3.232 -0.294 -2.556; H -1.756 -0.722 -2.650; O -3.013 2.675 0.594; H -3.477 2.104 -0.063; H -3.081 2.175 1.435; O -6.495 -0.194 -0.504; H -6.779 0.085 0.381; H -6.547 -1.163 -0.479; O -3.946 0.691 -1.124; H -4.843 0.360 -0.885; H -3.324 0.177 -0.565; O 3.652 -0.021 2.929; H 2.675 -0.035 3.011; H 3.974 0.090 3.837; O 4.715 -2.199 1.635; H 4.694 -2.959 2.236; H 4.338 -1.447 2.157; O -2.966 -3.422 -2.247; H -2.913 -2.491 -2.593; H -3.898 -3.674 -2.333; O -4.158 5.196 0.742; H -5.051 5.072 1.097; H -3.778 4.287 0.701"}], "run_times": ["a search by a learned potential (OrbMol-v2, with a cheap continuum), with single points by B3LYP-D4 in C-PCM water in PySCF, 2 runs (3 to 18 atoms): 18 to 147 s each on 8 vCPUs (AMD EPYC).", "relaxation of the likeliest forms by B3LYP-D4 in C-PCM water, in PySCF, 3 runs (14 to 15 atoms): 50 to 399 s each on 8 vCPUs (AMD EPYC, Intel Xeon).", "a search by a learned potential (OrbMol-v2, with a cheap continuum), with single points and forces by B3LYP-D4 in C-PCM water in PySCF, 2 runs (17 to 18 atoms): 146 to 179 s each on 8 vCPUs (AMD EPYC, Intel Xeon).", "relaxation of the likeliest forms by B3LYP-D4 in C-PCM water, in PySCF (3 atoms): 17 s on 4 vCPUs (AMD EPYC).", "vibrations by B3LYP-D4 in C-PCM water, in PySCF, 5 runs (3 to 12 atoms): 5 to 366 s each on 4 vCPUs (AMD EPYC).", "def2-TZVPD single points in PySCF, in four functionals in SMD water, and in ωB97M-V also in C-PCM and a vacuum, 11 runs (1 to 15 atoms): 11 to 541 s each on 4 vCPUs (AMD EPYC, Intel Xeon).", "vibrations by B3LYP-D4 in C-PCM water, in PySCF, 2 runs (14 to 15 atoms): 158 to 216 s each on 16 vCPUs (AMD EPYC).", "a search for forms with more bound waters by a learned potential (OrbMol-v2, with a cheap continuum), with single points by B3LYP-D4 in C-PCM water in PySCF, 2 runs (17 to 18 atoms): 47 to 66 s each on 8 vCPUs (AMD EPYC, Intel Xeon).", "a search of outer waters by a learned potential (OrbMol-v2, with a cheap continuum), 12 runs (37 to 51 atoms): 400 to 972 s each on 32 vCPUs (AMD EPYC, Intel Xeon).", "relaxation with outer waters by B3LYP-D4 in C-PCM water, in PySCF, 21 runs (37 to 51 atoms): 309 to 2,968 s each on 16 vCPUs (AMD EPYC, Intel Xeon).", "a search of outer waters by a learned potential (OrbMol-v2, with a cheap continuum), with a closed-shell stand-in for the centre, 9 runs (45 to 51 atoms): 612 to 1,769 s each on 32 vCPUs (AMD EPYC, Intel Xeon).", "def2-TZVPD single points in PySCF, in three functionals in SMD water, 9 runs (45 to 51 atoms): 791 to 1,720 s each on 16 vCPUs (AMD EPYC).", "vibrations with outer waters by B3LYP-D4 in C-PCM water, in PySCF, 9 runs (37 to 51 atoms): 790 to 2,141 s each on 32 vCPUs (AMD EPYC, Intel Xeon).", "single point by B3LYP-D4 in C-PCM water, in PySCF (1 atoms): 13 s on 4 vCPUs (AMD EPYC).", "def2-TZVPD single points in PySCF, in three functionals in SMD water, 3 runs (37 atoms): 606 to 923 s each on 8 vCPUs (AMD EPYC)."]}